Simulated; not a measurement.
{"formula": "Li4Rh2TlIn", "space_group": "P-4m2", "property": "Bader charges", "method": {"name": "r²SCAN, with Bader's analysis of the density", "program": "our DFT code", "known_error": "In our tests on over 100 crystals, our DFT code's and VASP's mean charges of an element differed by 0.01 e in the median, and by about 0.3 e at most, in perchlorates, where our DFT code's match a calculation with all the electrons."}, "notes": ["A Bader charge is not an oxidation state: in a salt it's usually smaller, and in an alloy it also counts how the atoms share the space.", "Our own script averages the atoms' charges, and gives any maximum of the density on a bond between two like atoms of a non-metal or metalloid to those atoms.", "Electrons between the atoms, as in an electride, count as an atom's unless the density has a maximum there.", "The values leave out spin–orbit coupling."], "structure": {"cell": {"a": 4.457, "c": 6.292}, "sites": [["Li", "1a", 0, 0, 0], ["Li", "1c", 0.5, 0.5, 0.5], ["Li", "2g", 0, 0.5, 0.2502], ["Rh", "2g", 0, 0.5, 0.7429], ["Tl", "1b", 0.5, 0.5, 0], ["In", "1d", 0, 0, 0.5]], "relaxed_in": "r²SCAN", "starting_structure": "a calculated one from the Open Quantum Materials Database"}, "values": {"mean_charges_e": {"Li": 0.85, "Rh": -1.29, "Tl": -0.59, "In": -0.23}, "mean_basin_volumes_Å3": {"Li": 3.5, "Rh": 28.4, "Tl": 28.6, "In": 25.3}}, "ground_state": {"method": "r²SCAN", "program": "our DFT code", "energy_above_hull_meV_per_atom": 9, "magnetic_order": "none"}, "run_times": {"this_property": ["Our DFT code, r²SCAN single point with Bader charges (8 atoms, 720 k-points): 28 s on 4 vCPUs (Intel Xeon)."]}}